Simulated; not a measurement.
{"formula": "LaMg2SnSi", "space_group": "I4mm", "property": "relaxed structure and formation energy", "method": {"name": "r²SCAN", "program": "dft", "known_error": "On alloys and other crystals with few anions or none in our tests, it missed measured formation enthalpies by 0.05 eV per atom and volumes by 1.5% on average. Its competing phases and elements may have used any of our builds. Put on one zero, their energies agreed within 0.13 meV per atom in nine of ten, but about one magnetic run in fifty ended in another state."}, "notes": ["A learned potential took the relaxation's first steps, and DFT finished it. No distortion of lower symmetry was looked for, except any that an order of spins or orbitals brings, so the crystal may be unstable against one.", "The values with spin–orbit coupling rest on a further run, with no atom moved. All the others leave it out.", "The hull is built from a list of measured and predicted phases of these elements, in the same method. Most of those were relaxed by a learned potential and then loosely by DFT, which in a few left the potential's cell as it was.", "The states at the Fermi level are averaged over about 0.1 eV.", "Our list of phases has no other structure of this formula, so none was compared.", "r²SCAN puts grey tin, the reference for Sn, about 0.1 eV per atom too far below white tin, the metal (against the real difference in Mehl et al., arXiv:2010.07168). So a metal's formation energy can be about 0.1 eV too high for each Sn atom, as our fit to measured intermetallics also finds, with a wide scatter. That changes its energy above the hull only where elemental Sn is a competing phase."], "values": {"formation_energy_eV_per_atom": -0.502, "energy_above_hull_meV_per_atom": 56, "cohesive_energy_eV_per_atom": 3.56, "band_gap_eV": 0.0, "states_at_fermi_level_per_eV_per_atom": 0.49, "unenhanced_sommerfeld_coefficient_mJ_per_K2_per_mol_of_atoms": 1.14, "density_g_per_cm3": 4.6, "volume_Å3_per_atom": 24.14, "magnetic_order": "none", "formation_energy_with_spin_orbit_eV_per_atom": -0.503, "band_gap_with_spin_orbit_eV": 0.0, "states_at_fermi_level_with_spin_orbit_per_eV_per_atom": 0.49, "dimensions_of_bonding": 3, "is_polar": true, "nearest_neighbours_Å": {"Sn–Si": 2.66, "Mg–Si": 2.73, "La–Si": 3.41}, "neighbours": {"La": "4 Si at 3.41 Å, 4 Sn at 3.43 Å and 8 Mg (4 at 3.64 and 4 at 3.90 Å)", "Mg": "2 Si at 2.73 Å, 2 Sn at 2.89 Å, 4 Mg at 3.15 Å and 4 La (2 at 3.64 and 2 at 3.90 Å)", "Sn": "1 Si at 2.66 Å, 4 Mg at 2.89 Å and 4 La at 3.43 Å", "Si": "1 Sn at 2.66 Å, 4 Mg at 2.73 Å and 4 La at 3.41 Å"}, "lowest_mixture_of_other_formulas": [{"formula": "LaMg2Si2", "space_group": "P4/mmm", "share_of_atoms": 0.375, "formation_energy_eV_per_atom": -0.527, "structure_is_from": "the Materials Project"}, {"formula": "La4Mg5Sn6", "space_group": "Cmc2_1", "share_of_atoms": 0.375, "formation_energy_eV_per_atom": -0.69, "structure_is_from": "Alexandria"}, {"formula": "Mg2Sn", "space_group": "Fm-3m", "share_of_atoms": 0.15, "formation_energy_eV_per_atom": -0.26, "structure_is_from": "the Materials Project"}, {"formula": "LaMgSi2", "space_group": "I4_1/amd", "share_of_atoms": 0.1, "formation_energy_eV_per_atom": -0.626, "structure_is_from": "the Materials Project"}], "energy_above_that_mixture_meV_per_atom": 56}, "structure": {"cell": {"a": 4.459, "c": 12.142}, "sites": [["La", "2a", 0, 0, 0], ["Mg", "4b", 0, 0.5, 0.2367], ["Sn", "2a", 0, 0, 0.3882], ["Si", "2a", 0, 0, 0.6074]], "relaxed_in": "r²SCAN", "before_relaxation": {"source": "a calculated one from the Open Quantum Materials Database", "space_group": "I4mm", "cell": {"a": 4.439, "c": 12.224}, "sites": [["La", "2a", 0, 0, 0], ["Mg", "4b", 0, 0.5, 0.2343], ["Sn", "2a", 0, 0, 0.3871], ["Si", "2a", 0, 0, 0.6052]]}}, "notes_on_the_results": {"notes": ["The formation energy is relative to double hcp La, hcp Mg, grey Sn and diamond Si.", "No lower state came from starting with parallel or opposed spins. The first, coarse run had moments, which died in the relaxation."]}, "run_times": {"relaxation_and_ground_state": ["The learned potential PET-MAD, first guess at the structure, which DFT may not use (5 atoms): 10 s on 4 vCPUs (Intel Xeon).", "r²SCAN single point, 8 runs: from 5 s (5 atoms, 288 k-points, light settings) to 27 s (10 atoms, 128 k-points, spin-polarised, light settings) on 4 vCPUs (AMD EPYC), summing to 95 s.", "r²SCAN single point (10 atoms, 144 k-points, spin-polarised, light settings): 10 s on 16 vCPUs (AMD EPYC).", "r²SCAN relaxation, 2 runs (5 atoms, 400 k-points, spin-polarised, 5 steps): 10 to 12 s each on 16 vCPUs (AMD EPYC).", "r²SCAN single point with band energies (5 atoms, 400 k-points, bands at 172 k-points): 18 s on 4 vCPUs (AMD EPYC).", "r²SCAN single point with density of states (5 atoms, 147 k-points, 1,176-point k-mesh for the density of states): 12 s on 4 vCPUs (AMD EPYC).", "r²SCAN+SOC single point with density of states (5 atoms, 147 k-points, 1,176-point k-mesh for the density of states): 13 s on 16 vCPUs (AMD EPYC).", "Together these used 21 vCPU-minutes."]}}